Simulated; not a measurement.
{"material": "amorphous Al₅₇Si₄₃ oxide", "family": "silicate glasses and oxynitrides", "design": {"base": "Si", "second": "Al", "second_percent": 57, "third": null, "third_percent": 0, "fourth": null, "fourth_percent": 0, "nitrogen": 0}, "nominal_atomic_percent": {"Al": 20.99, "O": 63.17, "Si": 15.84}, "method": "One cell of this glass, which learned potentials quenched from the melt and DFT then relaxed. One cell's values scatter about the glass's. Springs kept the hot anions from pairing. So fast a quench leaves more disorder than a real glass has, and the composition may really crystallise or unmix. VASP then calculated the cells in r²SCAN+rVV10 at one k-point, without spin. A cell counts as relaxed if no force is over 0.15 eV/Å. A learned potential proposes how the ions follow a strain or a field, and directions in which it slides are pinned. That can leave one cell's modulus a fifth too high. The moduli are Voigt's averages, an upper bound. Neighbours are counted within 1.32 times the cation's usual distance to its three nearest anions, and their means are over the cations. The mean bond length averages each kind of bond's median. The formation energy is from the elements' crystals and molecules, whose runs had their own cutoff and k-meshes, with no correction. The electrons' responses are plain r²SCAN's. The spectrum is of independent electrons on a finer mesh, with the empty bands raised by HSE06's shift. Tauc's line is fitted where α is 30,000 to 200,000 per cm, and no gap is given where it ends well below the cells' lowest transitions. The index is at 633 nm, from ε∞ in a finite field, with that spectrum's dispersion.", "check_against_measurements": {"summary": "Against measurements on dense films and bulk glasses of oxides and oxynitrides, this method's mean error, and its root-mean-square error in a change, were: density 1% low and 5% (45 cases); Young's modulus 18% low and 21% (29 cases); index 1% high and 3% (34 cases); dielectric constant κ 3% low and 37% (76 cases); Tauc gap 13% low and 23% (31 cases, and 1 with no value). Over amorphous materials of all sorts, they were 1% high and 2% for 50 bond lengths, and 1% high and 13% for 53 coordination numbers. No formation energy or thermal conductivity was compared.", "properties": {"density": {"bar": "met", "least_change_taken_as_resolved": "12%"}, "Young's modulus": {"bar": "missed, with an error in a change of 21% (23% among films), against a bar of 11% and 64% for predicting no change", "least_change_taken_as_resolved": "26%"}, "refractive index": {"bar": "missed, with an error in a change of 4.1% among films, against a bar of 3.5% and 19% for predicting no change", "least_change_taken_as_resolved": "7%"}, "dielectric constant κ": {"bar": "missed, with an error in a change of 37% (45% among films), against a bar of 15% and 90% for predicting no change", "least_change_taken_as_resolved": "45%"}, "Tauc gap": {"bar": "missed, with an error in a change of 23%, against a bar of 9% and 39% for predicting no change", "least_change_taken_as_resolved": "26%"}, "mean bond length": {"bar": "missed, with an error in a change of 2.7% among films, against a bar of 2% and 22% for predicting no change", "least_change_taken_as_resolved": "4%"}, "mean coordination number": {"bar": "missed, with an error in a change of 13% (15% among films), against a bar of 10% and 69% for predicting no change", "least_change_taken_as_resolved": "17%"}}}, "atoms_in_the_cell": {"Al": 22, "O": 65, "Si": 16}, "density_g_per_cm3": 2.678, "youngs_modulus_gpa": 96.382, "mean_coordination": 4.289, "mean_bond_length_angstrom": 1.729, "formation_energy_ev_per_atom": -3.077, "bulk_modulus_gpa": 62.754, "shear_modulus_gpa": 38.738, "failures": [], "structure_from_the_learned_potential": {"cubic_cell_side_angstrom": 10.929, "positions_angstrom": {"Al": [[2.299, 1.547, 5.033], [1.02, 5.414, 3.248], [10.219, 0.01, 8.739], [7.287, 10.786, 1.447], [4.441, 0.294, 0.216], [0.489, 7.0, 0.392], [4.476, 9.88, 2.583], [2.974, 8.782, 10.731], [8.613, 6.427, 1.691], [6.228, 1.715, 9.921], [6.059, 7.149, 3.865], [6.036, 8.057, 1.318], [9.559, 9.202, 6.754], [2.546, 10.554, 8.691], [8.596, 3.916, 10.607], [7.21, 6.405, 9.888], [3.219, 3.168, 10.131], [2.657, 6.63, 6.513], [7.845, 1.022, 6.559], [0.967, 3.737, 0.841], [0.984, 2.425, 8.566], [6.306, 10.453, 4.554]], "O": [[2.168, 8.826, 8.956], [3.959, 10.735, 7.708], [6.234, 0.426, 0.201], [1.043, 2.458, 5.76], [6.207, 10.512, 2.808], [2.731, 9.183, 3.089], [2.667, 2.931, 1.056], [4.109, 4.662, 10.08], [0.981, 5.502, 1.098], [10.089, 1.909, 8.807], [0.033, 3.796, 7.45], [4.457, 1.866, 10.188], [2.291, 1.677, 3.358], [2.987, 8.08, 5.508], [6.007, 9.071, 7.533], [4.443, 3.252, 2.938], [4.574, 9.344, 0.781], [6.182, 0.296, 6.156], [5.769, 6.857, 10.915], [0.325, 9.795, 2.872], [2.711, 5.163, 3.615], [10.425, 0.871, 4.215], [8.081, 5.516, 0.255], [6.186, 6.616, 6.217], [1.317, 3.235, 10.092], [4.964, 4.174, 7.003], [9.9, 3.461, 0.83], [3.237, 7.084, 10.633], [2.4, 4.652, 6.396], [6.604, 8.673, 4.937], [0.27, 7.102, 9.645], [4.028, 0.716, 1.884], [4.326, 5.532, 1.594], [1.48, 8.484, 0.885], [8.696, 0.528, 2.147], [3.671, 2.22, 5.843], [7.535, 9.125, 0.815], [5.063, 8.164, 2.825], [9.027, 4.34, 8.981], [8.356, 8.013, 6.789], [0.518, 3.667, 2.669], [4.007, 6.509, 7.564], [9.564, 10.088, 10.213], [8.423, 2.633, 6.876], [2.989, 10.579, 10.383], [7.909, 0.671, 4.695], [5.307, 5.588, 3.997], [6.441, 0.746, 8.451], [7.227, 7.113, 2.469], [0.298, 5.034, 4.906], [8.166, 7.822, 9.631], [9.014, 10.822, 7.308], [0.853, 7.199, 3.111], [1.105, 0.591, 8.455], [9.711, 7.681, 0.87], [4.371, 10.267, 4.482], [2.806, 2.873, 8.237], [7.337, 2.824, 10.459], [9.458, 5.331, 2.707], [6.432, 5.679, 8.574], [8.922, 2.817, 3.36], [1.779, 10.594, 5.073], [1.138, 7.044, 7.183], [10.355, 9.321, 5.253], [10.756, 9.183, 8.033]], "Si": [[1.3, 8.574, 2.502], [0.18, 10.366, 4.365], [0.852, 7.956, 8.449], [8.972, 1.209, 3.558], [5.381, 5.713, 7.393], [4.303, 5.961, 0.054], [3.38, 2.184, 2.333], [9.836, 3.791, 2.466], [6.812, 8.097, 6.494], [9.443, 3.199, 7.973], [3.003, 9.434, 4.728], [0.846, 4.037, 5.987], [8.842, 8.744, 10.74], [5.542, 10.647, 7.559], [4.192, 4.891, 3.071], [3.539, 3.435, 6.871]]}}, "structure_relaxed_by_dft": {"cubic_cell_side_angstrom": 10.89, "positions_angstrom": {"Al": [[2.292, 1.529, 5.025], [1.02, 5.397, 3.223], [10.175, 0.016, 8.705], [7.273, 10.752, 1.436], [4.429, 0.282, 0.201], [0.494, 6.971, 0.396], [4.456, 9.847, 2.57], [2.964, 8.742, 10.679], [8.594, 6.421, 1.705], [6.198, 1.728, 9.89], [6.037, 7.124, 3.859], [6.009, 8.034, 1.314], [9.521, 9.161, 6.726], [2.522, 10.51, 8.645], [8.562, 3.916, 10.579], [7.201, 6.388, 9.855], [3.195, 3.152, 10.089], [2.646, 6.596, 6.492], [7.812, 1.024, 6.526], [0.959, 3.708, 0.844], [0.968, 2.419, 8.526], [6.285, 10.428, 4.531]], "O": [[2.161, 8.778, 8.91], [3.929, 10.698, 7.659], [6.219, 0.426, 0.19], [1.044, 2.447, 5.757], [6.188, 10.47, 2.786], [2.722, 9.162, 3.079], [2.661, 2.918, 1.051], [4.104, 4.635, 10.024], [0.979, 5.475, 1.11], [10.034, 1.911, 8.777], [0.028, 3.792, 7.427], [4.431, 1.854, 10.146], [2.272, 1.658, 3.35], [2.99, 8.039, 5.491], [5.983, 9.04, 7.524], [4.453, 3.213, 2.927], [4.564, 9.303, 0.766], [6.157, 0.296, 6.134], [5.755, 6.837, 10.868], [0.324, 9.787, 2.847], [2.707, 5.122, 3.595], [10.394, 0.887, 4.215], [8.067, 5.517, 0.268], [6.139, 6.601, 6.195], [1.303, 3.218, 10.057], [4.956, 4.151, 6.985], [9.859, 3.444, 0.831], [3.217, 7.044, 10.608], [2.397, 4.638, 6.372], [6.582, 8.652, 4.92], [0.268, 7.057, 9.612], [4.009, 0.698, 1.868], [4.34, 5.483, 1.583], [1.473, 8.466, 0.866], [8.686, 0.529, 2.13], [3.672, 2.2, 5.815], [7.508, 9.092, 0.814], [5.028, 8.128, 2.82], [8.978, 4.347, 8.952], [8.329, 7.962, 6.772], [0.52, 3.634, 2.666], [3.98, 6.481, 7.563], [9.541, 10.072, 10.191], [8.382, 2.638, 6.836], [2.978, 10.534, 10.329], [7.879, 0.657, 4.674], [5.3, 5.557, 3.996], [6.416, 0.765, 8.422], [7.2, 7.092, 2.47], [0.295, 5.02, 4.877], [8.153, 7.801, 9.591], [8.977, 10.784, 7.275], [0.852, 7.182, 3.091], [1.086, 0.589, 8.418], [9.689, 7.666, 0.88], [4.359, 10.245, 4.469], [2.789, 2.857, 8.206], [7.276, 2.853, 10.455], [9.448, 5.324, 2.708], [6.422, 5.662, 8.546], [8.874, 2.819, 3.365], [1.77, 10.553, 5.072], [1.114, 7.004, 7.135], [10.313, 9.28, 5.224], [10.712, 9.15, 8.008]], "Si": [[1.296, 8.56, 2.482], [0.178, 10.336, 4.351], [0.838, 7.912, 8.409], [8.941, 1.209, 3.547], [5.359, 5.693, 7.375], [4.3, 5.929, 0.047], [3.367, 2.162, 2.326], [9.799, 3.777, 2.47], [6.786, 8.07, 6.475], [9.393, 3.205, 7.94], [3.001, 9.4, 4.721], [0.84, 4.031, 5.966], [8.82, 8.723, 10.706], [5.518, 10.619, 7.536], [4.196, 4.853, 3.065], [3.53, 3.415, 6.843]]}}, "run_times": ["melt and quench on the learned potential PET-MAD-S 1.6, 3 runs (103 atoms): 3,483 to 9,399 s each on 4 vCPUs (AMD EPYC, Intel Xeon).", "r²SCAN+rVV10 relaxation in VASP, 6 runs (98 to 103 atoms): 184 to 324 s each on 16 vCPUs (AMD EPYC, Intel Xeon).", "r²SCAN response to a field in VASP, 4 runs (98 to 103 atoms): 672 to 930 s each on 16 vCPUs (AMD EPYC, Intel Xeon).", "r²SCAN+rVV10 force constants in VASP, 4 runs (98 to 103 atoms): 331 to 499 s each on 16 vCPUs (AMD EPYC, Intel Xeon).", "r²SCAN+rVV10 elastic constants in VASP, 6 runs (98 to 103 atoms): 525 to 809 s each on 16 vCPUs (AMD EPYC, Intel Xeon).", "HSE06 levels in VASP, 4 runs (98 to 103 atoms): 75 to 126 s each on 16 vCPUs (AMD EPYC, Intel Xeon).", "r²SCAN optical spectrum in VASP, 4 runs (98 to 103 atoms): 328 to 542 s each on 16 vCPUs (AMD EPYC, Intel Xeon).", "melt and quench on the learned potential PET-MAD-S 1.6 (with VASP's single points, to correct its pressure), 3 runs (98 to 103 atoms): 2,714 to 5,509 s each on 4 vCPUs (AMD EPYC, Intel Xeon)."]}